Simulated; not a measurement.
{"material": "amorphous Si₈₇Al₁₃ oxynitride with 76% N", "family": "silicate glasses and oxynitrides", "design": {"base": "Si", "second": "Al", "second_percent": 13, "third": null, "third_percent": 0, "fourth": null, "fourth_percent": 0, "nitrogen": 76}, "nominal_atomic_percent": {"Al": 5.41, "N": 44.36, "O": 14.01, "Si": 36.22}, "method": "One cell of this glass, which learned potentials quenched from the melt and DFT then relaxed. One cell's values scatter about the glass's. Springs kept the hot anions from pairing. So fast a quench leaves more disorder than a real glass has, and the composition may really crystallise or unmix. VASP then calculated the cells in r²SCAN+rVV10 at one k-point, without spin. A cell counts as relaxed if no force is over 0.15 eV/Å. A learned potential proposes how the ions follow a strain or a field, and directions in which it slides are pinned. That can leave one cell's modulus a fifth too high. The moduli are Voigt's averages, an upper bound. Neighbours are counted within 1.32 times the cation's usual distance to its three nearest anions, and their means are over the cations. The mean bond length averages each kind of bond's median. The formation energy is from the elements' crystals and molecules, whose runs had their own cutoff and k-meshes, with no correction. The electrons' responses are plain r²SCAN's. The spectrum is of independent electrons on a finer mesh, with the empty bands raised by HSE06's shift. Tauc's line is fitted where α is 30,000 to 200,000 per cm, and no gap is given where it ends well below the cells' lowest transitions. The index is at 633 nm, from ε∞ in a finite field, with that spectrum's dispersion.", "check_against_measurements": {"summary": "Against measurements on dense films and bulk glasses of oxides and oxynitrides, this method's mean error, and its root-mean-square error in a change, were: density 1% low and 5% (45 cases); Young's modulus 18% low and 21% (29 cases); index 1% high and 3% (34 cases); dielectric constant κ 3% low and 37% (76 cases); Tauc gap 13% low and 23% (31 cases, and 1 with no value). Over amorphous materials of all sorts, they were 1% high and 2% for 50 bond lengths, and 1% high and 13% for 53 coordination numbers. No formation energy or thermal conductivity was compared.", "properties": {"density": {"bar": "met", "least_change_taken_as_resolved": "12%"}, "Young's modulus": {"bar": "missed, with an error in a change of 21% (23% among films), against a bar of 11% and 64% for predicting no change", "least_change_taken_as_resolved": "26%"}, "refractive index": {"bar": "missed, with an error in a change of 4.1% among films, against a bar of 3.5% and 19% for predicting no change", "least_change_taken_as_resolved": "7%"}, "dielectric constant κ": {"bar": "missed, with an error in a change of 37% (45% among films), against a bar of 15% and 90% for predicting no change", "least_change_taken_as_resolved": "57%"}, "Tauc gap": {"bar": "missed, with an error in a change of 23%, against a bar of 9% and 39% for predicting no change", "least_change_taken_as_resolved": "26%"}, "mean bond length": {"bar": "missed, with an error in a change of 2.7% among films, against a bar of 2% and 22% for predicting no change", "least_change_taken_as_resolved": "4%"}, "mean coordination number": {"bar": "missed, with an error in a change of 13% (15% among films), against a bar of 10% and 69% for predicting no change", "least_change_taken_as_resolved": "17%"}}}, "atoms_in_the_cell": {"Al": 6, "N": 46, "O": 14, "Si": 37}, "density_g_per_cm3": 2.835, "youngs_modulus_gpa": 206.218, "mean_coordination": 4.023, "mean_bond_length_angstrom": 1.738, "formation_energy_ev_per_atom": -1.456, "bulk_modulus_gpa": 130.223, "shear_modulus_gpa": 83.417, "failures": [], "structure_from_the_learned_potential": {"cubic_cell_side_angstrom": 10.672, "positions_angstrom": {"Al": [[9.181, 0.286, 4.04], [9.081, 2.813, 5.525], [0.995, 1.245, 4.192], [10.139, 8.99, 2.815], [4.878, 9.502, 3.516], [1.062, 5.096, 0.244]], "N": [[2.523, 4.216, 0.797], [3.576, 8.425, 8.431], [9.364, 6.284, 5.545], [4.516, 3.509, 6.109], [6.123, 10.401, 5.059], [3.476, 6.431, 2.439], [6.274, 9.939, 7.953], [10.059, 9.083, 6.732], [4.464, 0.124, 9.794], [0.248, 4.892, 9.314], [0.724, 0.62, 0.096], [10.027, 1.23, 5.369], [7.231, 2.402, 5.68], [7.771, 10.249, 0.999], [8.591, 8.813, 9.078], [3.904, 6.091, 7.645], [9.52, 3.863, 3.922], [0.007, 0.134, 2.947], [7.715, 1.002, 3.322], [5.246, 2.134, 3.683], [6.604, 2.284, 1.057], [7.526, 8.232, 6.3], [2.646, 1.76, 4.919], [9.311, 2.069, 1.447], [6.941, 4.689, 7.061], [1.073, 5.56, 3.704], [5.027, 9.902, 1.736], [8.914, 9.087, 4.324], [10.116, 8.99, 0.996], [2.561, 9.297, 0.772], [5.13, 4.175, 1.432], [3.202, 3.785, 3.356], [3.611, 1.636, 1.485], [9.802, 3.882, 6.889], [6.411, 8.471, 3.292], [3.954, 6.618, 10.653], [3.982, 0.037, 6.93], [5.937, 2.207, 8.222], [0.934, 2.434, 2.433], [1.002, 8.253, 3.496], [9.219, 6.744, 0.006], [3.331, 9.728, 4.349], [1.344, 10.33, 5.602], [8.501, 6.078, 8.237], [1.304, 6.821, 0.987], [9.646, 6.608, 2.775]], "O": [[7.148, 7.939, 0.731], [6.137, 7.113, 8.703], [2.218, 7.834, 5.991], [0.672, 9.176, 9.349], [3.356, 5.663, 5.204], [6.608, 4.688, 9.87], [7.787, 4.837, 1.52], [10.369, 0.56, 8.012], [1.92, 4.304, 7.047], [0.047, 7.162, 8.256], [4.88, 8.288, 6.132], [10.285, 4.58, 1.315], [0.991, 2.583, 8.718], [2.137, 0.299, 8.566]], "Si": [[2.778, 5.412, 3.705], [5.362, 9.834, 6.489], [5.703, 0.733, 8.767], [8.688, 5.186, 6.805], [10.047, 5.497, 4.148], [3.853, 10.649, 0.788], [1.911, 8.87, 4.748], [10.585, 0.025, 6.48], [7.825, 1.181, 1.604], [10.176, 8.671, 8.37], [9.861, 6.185, 9.222], [10.048, 3.318, 2.391], [0.069, 1.139, 1.559], [3.424, 4.785, 6.61], [7.249, 8.534, 8.021], [6.581, 1.415, 4.47], [6.945, 5.546, 8.55], [6.644, 4.018, 0.698], [0.558, 3.942, 7.929], [6.592, 9.179, 1.676], [9.065, 5.819, 1.366], [4.34, 7.011, 9.057], [0.832, 1.056, 9.099], [7.186, 8.981, 4.672], [9.162, 8.019, 5.745], [2.867, 7.532, 1.088], [2.518, 2.963, 1.945], [2.965, 0.255, 5.557], [8.622, 8.556, 0.177], [3.931, 2.828, 4.592], [0.865, 9.523, 0.242], [3.557, 7.619, 6.857], [3.475, 10.131, 8.52], [6.152, 3.147, 6.813], [5.117, 2.474, 1.965], [3.869, 5.263, 1.146], [0.742, 6.832, 2.603]]}}, "structure_relaxed_by_dft": {"cubic_cell_side_angstrom": 10.662, "positions_angstrom": {"Al": [[9.175, 0.286, 4.033], [9.063, 2.811, 5.519], [0.989, 1.245, 4.188], [10.13, 8.988, 2.811], [4.886, 9.538, 3.512], [1.07, 5.107, 0.246]], "N": [[2.533, 4.225, 0.792], [3.571, 8.413, 8.419], [9.342, 6.272, 5.544], [4.518, 3.495, 6.104], [6.122, 10.382, 5.045], [3.474, 6.436, 2.451], [6.263, 9.934, 7.948], [10.056, 9.071, 6.718], [4.453, 0.133, 9.779], [0.245, 4.878, 9.312], [0.747, 0.621, 0.093], [10.014, 1.23, 5.367], [7.223, 2.394, 5.668], [7.756, 10.227, 0.982], [8.591, 8.807, 9.061], [3.899, 6.072, 7.656], [9.505, 3.85, 3.919], [0.008, 0.141, 2.945], [7.72, 1.006, 3.307], [5.228, 2.108, 3.684], [6.591, 2.274, 1.058], [7.522, 8.229, 6.286], [2.624, 1.775, 4.923], [9.301, 2.063, 1.42], [6.928, 4.684, 7.055], [1.077, 5.557, 3.716], [5.03, 9.924, 1.729], [8.896, 9.081, 4.31], [10.097, 9.002, 0.996], [2.559, 9.288, 0.78], [5.132, 4.171, 1.447], [3.204, 3.791, 3.352], [3.593, 1.643, 1.485], [9.782, 3.881, 6.885], [6.389, 8.467, 3.274], [3.97, 6.629, 0.003], [3.976, 0.031, 6.913], [5.95, 2.212, 8.218], [0.931, 2.439, 2.432], [0.992, 8.246, 3.503], [9.224, 6.743, 0.018], [3.333, 9.731, 4.34], [1.336, 10.321, 5.591], [8.484, 6.063, 8.25], [1.301, 6.824, 0.993], [9.634, 6.591, 2.782]], "O": [[7.123, 7.925, 0.707], [6.123, 7.107, 8.7], [2.222, 7.827, 5.982], [0.677, 9.155, 9.339], [3.373, 5.664, 5.214], [6.564, 4.689, 9.864], [7.793, 4.809, 1.507], [10.347, 0.556, 8.015], [1.911, 4.303, 7.026], [0.047, 7.139, 8.234], [4.886, 8.261, 6.128], [10.286, 4.574, 1.313], [1.004, 2.579, 8.689], [2.127, 0.289, 8.536]], "Si": [[2.782, 5.415, 3.718], [5.355, 9.819, 6.48], [5.724, 0.736, 8.781], [8.668, 5.188, 6.809], [10.041, 5.481, 4.155], [3.843, 10.652, 0.781], [1.915, 8.867, 4.74], [10.57, 0.026, 6.479], [7.815, 1.17, 1.589], [10.176, 8.654, 8.354], [9.85, 6.173, 9.222], [10.026, 3.312, 2.382], [0.072, 1.136, 1.551], [3.427, 4.769, 6.614], [7.254, 8.541, 8.003], [6.581, 1.406, 4.458], [6.924, 5.541, 8.543], [6.628, 4.006, 0.697], [0.551, 3.944, 7.916], [6.567, 9.158, 1.66], [9.059, 5.812, 1.368], [4.335, 7.01, 9.058], [0.836, 1.055, 9.087], [7.171, 8.953, 4.656], [9.158, 8.01, 5.731], [2.865, 7.531, 1.096], [2.513, 2.972, 1.939], [2.955, 0.265, 5.552], [8.608, 8.56, 0.169], [3.921, 2.824, 4.59], [0.868, 9.507, 0.242], [3.558, 7.592, 6.847], [3.474, 10.122, 8.502], [6.151, 3.138, 6.808], [5.104, 2.462, 1.968], [3.878, 5.264, 1.159], [0.741, 6.826, 2.609]]}}, "run_times": ["melt and quench on the learned potential PET-MAD-S 1.6 (with VASP's single points, to correct its pressure), 6 runs (101 to 103 atoms): 3,566 to 6,379 s each on 4 vCPUs (AMD EPYC).", "r²SCAN+rVV10 relaxation in VASP, 6 runs (101 to 103 atoms): 154 to 390 s each on 16 vCPUs (AMD EPYC, Intel Xeon).", "r²SCAN response to a field in VASP, 4 runs (101 to 103 atoms): 446 to 897 s each on 16 vCPUs (AMD EPYC, Intel Xeon).", "r²SCAN+rVV10 force constants in VASP, 4 runs (101 to 103 atoms): 483 to 638 s each on 16 vCPUs (AMD EPYC).", "r²SCAN+rVV10 elastic constants in VASP, 6 runs (101 to 103 atoms): 536 to 783 s each on 16 vCPUs (AMD EPYC, Intel Xeon).", "HSE06 levels in VASP, 4 runs (101 to 103 atoms): 85 to 126 s each on 16 vCPUs (AMD EPYC, Intel Xeon).", "r²SCAN optical spectrum in VASP, 4 runs (101 to 103 atoms): 316 to 543 s each on 16 vCPUs (AMD EPYC, Intel Xeon)."]}